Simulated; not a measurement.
{"title": "Selective deposition: binding and first reactions of MoCl₅ [molybdenum pentachloride] on Mo(110), with half a layer of O in threefold hollows (2×1)", "notation": "A star marks what is bound to the surface.", "series": [{"series": "Selective deposition: MoCl₅ [molybdenum pentachloride] on each surface", "what_changes": "the surface"}, {"series": "Selective deposition: each precursor on Mo(110), with half a layer of O in threefold hollows (2×1)", "what_changes": "the precursor"}], "method": {"slab": "The slab was cut from the bulk crystal, with 4 atomic layers. The lowest 2 are held at the bulk's places. For this record DFT relaxed all but the 32 held atoms of the slab's 72 (Mo₆₄O₈), in a periodic cell of 10.89 by 10.89 Å at 109° (1.12 nm²) that is 27.5 Å high.", "dft": "Plane-wave PAW DFT, with a cutoff of 540 eV (around which the plane waves fade out), a 3×3 mesh of k-points centred on Γ, Gaussian smearing of 0.2 eV and a dipole correction. Each gas is one molecule in a box, at the same cutoff. Structures were converged on r²SCAN+rVV10's own forces, to 0.03 eV/Å unless a doubt says otherwise, by our optimiser, in which a learned potential only chooses the next point. Each energy is then a single point with a search for lower electronic states, magnetic ones included. The values in optB88-vdW, rev-vdW-DF2 and RPBE are such single points on r²SCAN+rVV10's structures, and not those methods' own minima or saddles. RPBE has no dispersion term, so can put a state that dispersion binds, as it does a large adsorbed molecule, far too high.", "search_for_poses": "Poses of the whole molecule were proposed by the learned potential PET-MAD-S 1.6.0 and another learned potential, from 208 starts and by brief heating. DFT relaxed 9 of the lowest. The bound state is the lowest that stayed whole, of those and of the reactions' own starts, and a lower one may exist.", "search_for_reactions": "The sorts of reaction were chosen by rule, from the molecule's groups and the face's sites. Each was searched with the potential PET-MAD (PET-MAD-S 1.6, learned from r²SCAN without spin), with D3(BJ) added, from many docked starts at a few sites of each kind and from the lowest poses, by climbing from half-made bonds and by driving them. DFT followed the likeliest paths of the likeliest sorts, going by their tops and by how firmly their products are held. A product is its own path's, and a lower one may lie at another site. No barrier was searched for between the gas, the bound state and a path's own start. A lower path, or another reaction altogether, may exist.", "warnings": "The optimiser's points go through the program's interface for dynamics, which can warn of a trajectory's energy whenever the search jumps to an unrelated structure. A real change of electronic state at a given structure shows against its single point, and is then listed as a doubt.", "states": "All of these are r²SCAN+rVV10's, unless a key names another method. An atom's number is its place in the cell, and a bonded neighbour is any atom within about 1.3 times the sum of the covalent radii, which at a saddle can be a mere contact. Energies count from the surface before the step, with any arriving gas far away. An imaginary wavenumber is from DFT's curvature along a direction that the optimiser's model gave, so its size is a lower limit. Atoms' moments are Hirshfeld's. Where a molecule has no bound empty level, its LUMO is a state of its box. A d band's centre is taken from 10 eV below the Fermi level to 5 eV above. The dipole is the whole cell's, and is positive where its positive end is on top. Positions are those of the molecule and the atoms that hold it, with the vacuum along +z."}, "known_errors": ["This method's transition states missed our check against measurements: r²SCAN+rVV10 put 18 of 19, mostly of small molecules on silicon and metals, lower against the gas than experiments do, and was off by 0.38 eV on average (76% of their mean size, or 3.7 decades in a rate at 250 °C), and rev-vdW-DF2 by 0.30 eV (59%). A second check judged r²SCAN+rVV10's mean errors by pass marks that we fixed beforehand. Its measurements are mostly of small molecules, and its desorptions mostly of weakly bound ones, near 200 K. The 55 free-energy barriers to desorption from metals were 22% off, mostly too high, which passes, but is no better than guessing one value for all (rev-vdW-DF2 was 30% off, mostly too low, and misses). Without Au and Ag r²SCAN+rVV10's error is 32%, which would miss. The 31 on bare oxides and graphite were 18% off, which passes (rev-vdW-DF2 was 29% off, and misses). The 20 prefactors of desorption were 1.5 decades off, mostly too high, which only just passes, but is no better than guessing one value for all. The 16 free-energy barriers to a first reaction on metals were 26% off, mostly too low, which misses (rev-vdW-DF2 was 26% off, mostly too low, and misses). The 14 free-energy barriers to a layer's decomposition on metals were 51% off, mostly too high, which misses, and is no better than guessing one value for all (rev-vdW-DF2 was 50% off, and misses). The worst was four times too high, in a perfect layer that left its fragments no free site, and 3 more layers gave no value. The 10 chances that a precursor reacts at a collision were 4.2 decades off, too high in 8, which misses, and is no better than guessing one value for all (rev-vdW-DF2 was 4.0 decades off, too high in 8, and misses). About half of those references are our estimates from the dose that saturates a face, whereas the calculation is for its best site. The 12 chances that H₂ or CH₄ reacts at a collision with a metal were 1.6 decades off, too high in 12, which passes (rev-vdW-DF2 was 1.0 decades off, too high in 10, and passes). The 43 full layers' densities were 27% off, which misses. On metals the outcome was right for 42 of 43 molecules that react on heating, and 18 of 27 that leave whole, which misses. Another 5 of its slowest cases hadn't ended. No rate was checked for a precursor of Mo, Ru or Hf, on a native oxide, or for any precursor on a layer.", "In r²SCAN+rVV10, 39 bound states moved by 0.02 eV on average (1% of the binding), and by 0.2 eV at most. The tops of 34 fastest reactions moved by 0.11 eV (11% of the barrier): four were lower by 0.1 to 0.5 eV, and three were higher, the worst by 0.8 and 1.2 eV. Once a slower reaction's top fell by 0.5 eV, which made it the fastest. Both searches share their potentials and their rules for sites, so they can miss the same path.", "Outside the rates, energies are electronic ones, extrapolated to no smearing, with no zero-point, thermal or entropy terms and no spin–orbit coupling. They hold for this slab and coverage, and the slab's size wasn't varied for this case.", "The face is one ideal slab, without steps, defects or impurities other than any that its description names, and it carries one such molecule in each cell.", "These are calculated steps on ideal slabs, and no forecast of whether or where a film grows, even where the methods agree. A rule that we built on such steps called 22 of 50 published cases of selective deposition rightly (44%), where always saying “no selectivity” gets 25."], "doubts": ["The pattern of O is borrowed from W(110).", "Some of these results are doubtful; see the notes after them."], "binding": {"value": {"quantity": "adsorption energy, which is negative where it binds. With its sign turned it's the barrier to desorption, if none lies in the way of adsorption", "eV": {"r²SCAN+rVV10": -3.36, "optB88-vdW": -2.77, "rev-vdW-DF2": -2.67, "RPBE": -0.73}, "agreement": "The slab's 3 methods with dispersion agree on the sign, and span 0.69 eV, or 21% of r²SCAN+rVV10's value. RPBE, without dispersion, has the same sign as r²SCAN+rVV10."}, "relaxed_poses_above_the_lowest_in_r²SCAN+rVV10_eV": "0.00 (it reacted), 0.00 (it reacted), 0.07 (it reacted), 0.36 (it reacted), 0.36 (it reacted), 0.45 (it reacted), 1.01, 1.87, 1.89. These are the relaxations' own energies, before any search for a lower magnetic state.", "held_by": "1 bond between its Mo and the face's O and 5 bonds between its Cl and the face's Mo", "shortest_distances_Å": {"its Mo to the face's O": 1.98, "its Cl to the face's Mo": 2.51}, "its_most_stretched_bond": "Mo–Cl, by 26%", "states": {"the surface alone": {"bonded_neighbours_Å": {"Mo53": "O68 2.04, O65 2.05, 10 Mo at 2.60 to 3.17", "O68": "Mo52 2.02, Mo53 2.04, Mo56 2.05"}, "bader_charges_e": {"Mo53": 0.62, "O68": -1.09}, "work_function_eV": 5.17, "d_band_centres_from_the_fermi_level_eV": {"Mo53": -0.45}, "dipole_e_Å": -0.25}, "the free molecule": {"bonded_neighbours_Å": {"Mo73": "Cl78 2.22, Cl77 2.24, Cl74 2.24, Cl76 2.31, Cl75 2.31", "Cl78": "Mo73 2.22"}, "bader_charges_e": {"Mo73": 2.08, "Cl78": -0.38}, "moments_muB": {"molecule": 1.0, "Mo73": 0.79}, "homo_lumo_gap_eV": {"r²SCAN+rVV10": 0.49}}, "the bound molecule": {"bonded_neighbours_Å": {"Mo53": "O68 2.08, Cl78 2.51, 10 Mo at 2.60 to 3.22", "O68": "Mo73 1.98, Mo56 2.02, Mo53 2.08, Mo52 2.17", "Mo73": "O68 1.98, Cl74 2.24, Cl77 2.27, Cl75 2.45, Cl76 2.55, Cl78 2.81", "Cl78": "Mo53 2.51, Mo54 2.60, Mo49 2.65, Mo73 2.81"}, "bader_charges_e": {"Mo53": 0.38, "O68": -1.19, "Mo73": 1.9, "Cl78": -0.58, "sum over the atoms from the gas": -0.74}, "moments_muB": {"cell": 2.16, "Mo53": 0.02, "O68": 0.02, "Mo73": 1.72, "Cl78": 0.01}, "work_function_eV": 5.65, "dipole_e_Å": -0.55}}, "vibrations": {"method": "r²SCAN+rVV10, harmonic, with imaginary wavenumbers written as negative", "moving_atoms": "Cl5MoO", "zero_point_energy_less_the_reactants_eV": 0.02, "wavenumbers_per_cm": [604, 468, 422, 409, 382, 265, 246, 232, 209, 186, 152, 144, 140, 119, 110, 105, 88, 70, 48, 44, 29]}, "positions_Å": "Mo49 3.57 5.17 12.61; Mo52 4.37 2.63 12.78; Mo53 6.38 5.14 12.63; Mo54 5.43 7.68 12.64; Mo56 7.31 2.50 12.62; Mo57 8.98 5.20 12.76; O68 6.05 3.49 13.84; Mo73 6.16 3.70 15.81; Cl74 7.16 1.89 16.67; Cl75 8.25 4.90 15.34; Cl76 3.95 2.54 15.32; Cl77 5.42 4.81 17.64; Cl78 5.11 6.01 14.60"}, "reactions": [{"sort": "scission of its Mo–Cl bond", "equation": "MoCl₅ → MoCl₄* + Cl*", "reacting_bonds": {"where_the_path's_search_began": "with the molecule's Mo brought to a Mo atom bonded to ten Mo and one O, and its Cl to a Mo atom bonded to ten Mo and one O", "bonds_to_break": ["Mo73–Cl75"], "pairs_that_the_search_drew_together": ["Mo73–Mo58", "Cl75–Mo57"]}, "outcome": "No barrier was found along this path. DFT followed it downhill to the reacted state. It starts 2.50 eV below the reactants apart, with the gas's nearest atom 2.5 Å from one of the surface's. That took a rough scan of the bonds' lengths out of a shallow minimum, which rose by no more than 0.02 eV.", "doubts": ["Some of these results are doubtful; see the notes after them."], "values": [{"quantity": "reaction energy with all the products on the surface, from the reactants apart", "eV": {"r²SCAN+rVV10": -4.37, "optB88-vdW": -3.72, "rev-vdW-DF2": -3.62, "RPBE": -1.57}, "agreement": "The slab's 3 methods with dispersion agree on the sign, and span 0.75 eV, or 17% of r²SCAN+rVV10's value. RPBE, without dispersion, has the same sign as r²SCAN+rVV10."}], "states": [{"state": "the path's start", "is": "a minimum", "energy_eV": -2.5, "lengths_Å": {"Mo73–Cl75": 2.63, "Mo73–Mo58": 4.17, "Cl75–Mo57": 2.51}, "bonded_neighbours_Å": {"Mo57": "O69 2.06, Cl75 2.51, 10 Mo at 2.62 to 3.20", "Mo58": "O70 2.07, 10 Mo at 2.64 to 3.18, Cl78 2.65", "Mo73": "Cl77 2.24, Cl74 2.24, Cl76 2.27, Cl78 2.38, Cl75 2.63", "Cl75": "Mo57 2.51, Mo73 2.63, Mo53 2.64"}, "bader_charges_e": {"Mo57": 0.55, "Mo58": 0.49, "Mo73": 1.81, "Cl75": -0.58, "sum over the atoms from the gas": -0.69}, "moments_muB": {"cell": 2.08, "Mo57": 0.0, "Mo58": 0.01, "Mo73": 1.62, "Cl75": 0.03}, "work_function_eV": 5.6, "dipole_e_Å": -0.52, "other_bonds_since_the_reactants": "Mo53–Cl75, Mo54–Cl78 and Mo58–Cl78 formed"}, {"state": "the path's end", "is": "a minimum", "energy_eV": -4.37, "lengths_Å": {"Mo73–Cl75": 4.35, "Mo73–Mo58": 3.83, "Cl75–Mo57": 2.46}, "bonded_neighbours_Å": {"Mo57": "O69 2.07, Cl75 2.46, 10 Mo at 2.66 to 3.17", "Mo58": "O70 2.14, 10 Mo at 2.59 to 3.26, Cl75 2.63", "Mo73": "O71 2.11, O70 2.13, Cl74 2.28, Cl76 2.28, Cl78 2.48, Cl77 2.48, Mo63 3.04", "Cl75": "Mo57 2.46, Mo53 2.55, Mo58 2.63"}, "bader_charges_e": {"Mo57": 0.55, "Mo58": 0.47, "Mo73": 1.93, "Cl75": -0.52, "sum over the atoms from the gas": -0.71}, "moments_muB": {"cell": 2.26, "Mo57": 0.01, "Mo58": 0.02, "Mo73": 1.78, "Cl75": 0.0}, "work_function_eV": 5.9, "dipole_e_Å": -0.7, "other_bonds_since_the_reactants": "Mo51–Cl77, Mo53–Cl75, Mo58–Cl75, Mo59–Cl78, Mo63–Mo73, O70–Mo73 and O71–Mo73 formed"}], "positions_Å": {"the path's end": "Mo51 12.58 10.31 12.76; Mo53 6.34 5.12 12.72; Mo57 9.01 5.14 12.71; Mo58 7.98 7.71 12.69; Mo59 7.09 10.26 12.73; Mo63 10.01 10.26 12.59; O70 9.49 8.67 13.87; O71 8.70 11.20 13.86; Mo73 9.21 9.99 15.51; Cl74 9.68 8.29 16.95; Cl75 7.76 5.98 14.66; Cl76 8.87 11.73 16.94; Cl77 11.58 10.61 15.11; Cl78 6.80 9.50 15.18"}, "notes_on_the_results": {"doubts": ["Its path starts from a shallow minimum 0.86 eV above the bound molecule in r²SCAN+rVV10, so a molecule that has settled needs at least that much."]}}], "rates": {"about": "Rates are by transition-state theory, from each named method's energies on r²SCAN+rVV10's structures, with a value for each temperature. The spread is the range of the methods' logarithms. rev-vdW-DF2 and optB88-vdW are close kin, so their agreement shows little. Gases are ideal, with their translation, rigid rotation, symmetry number and spin. Calculated vibrations are r²SCAN+rVV10's harmonic ones, of the whole molecule and of the surface's light atoms that it engages. A small imaginary one counts as real, and any under 50 cm⁻¹ is raised to that. Every site is taken to cover 0.2 nm², to match the calculated one, to ignore its neighbours and to trap each molecule that strikes it while it's empty. Desorption follows from that by detailed balance. “At once” marks a constant over kT/h, about 10¹³ s⁻¹, where this theory fails and no spread is given. A reaction's rate is how fast an unreacted site is converted for good, if that were its only reaction. A product can fall back until its by-product leaves, or until a further step uses it up, which is assumed to take a second. Only the time that a site spends unreacted is counted, so a rate can exceed that step's. A reaction with no barrier, whose product lies below the bound molecule, is taken straight from the gas, with no wait as that molecule, so its rate is an upper limit. The rate includes the wait for a molecule, so it can't exceed the collisions, and methods that all reach that limit may still differ on the barrier. Tunnelling, other conformers and a weakly bound molecule's free gliding are left out, so the spread isn't the whole error. These are single steps on an ideal face, and not rates of growth.", "celsius": [150, 250, 350, 450], "gas_pressure_Pa": 10, "log10_collisions_with_a_site_per_second": [4.2, 4.1, 4.1, 4.1], "the_whole_molecule": {"vibrations": "calculated", "entropy_of_adsorption_J_per_mol_K_at_250_C_and_1_bar": -187, "desorption": {"log10_prefactor_per_second_at_250_C": 17.7, "arrhenius_activation_energy_eV_at_250_C": {"r²SCAN+rVV10": 3.24, "rev-vdW-DF2": 2.56, "optB88-vdW": 2.66}, "log10_rate_constant_per_second": {"r²SCAN+rVV10": [-21.0, -13.5, -8.5, -5.0], "rev-vdW-DF2": [-12.8, -6.9, -3.0, -0.2], "optB88-vdW": [-13.9, -7.9, -3.8, -0.8], "spread": [8.2, 6.6, 5.5, 4.8]}}, "log10_share_of_sites_taken_if_it_did_not_react": {"r²SCAN+rVV10": [0.0, 0.0, 0.0, 0.0], "rev-vdW-DF2": [0.0, 0.0, 0.0, 0.0], "optB88-vdW": [0.0, 0.0, 0.0, 0.0], "spread": [0.0, 0.0, 0.0, 0.0]}}, "reactions": [{"equation": "MoCl₅ → MoCl₄* + Cl*", "note": "No barrier was found on the path to its product, so its rate is an upper limit.", "vibrations": "calculated", "log10_chance_that_a_colliding_molecule_reacts_before_it_leaves": {"r²SCAN+rVV10": [0.0, 0.0, 0.0, 0.0], "rev-vdW-DF2": [0.0, 0.0, 0.0, 0.0], "optB88-vdW": [0.0, 0.0, 0.0, 0.0], "spread": [0.0, 0.0, 0.0, 0.0]}, "log10_rate_per_site_per_second": {"r²SCAN+rVV10": [4.2, 4.1, 4.1, 4.1], "rev-vdW-DF2": [4.2, 4.1, 4.1, 4.1], "optB88-vdW": [4.2, 4.1, 4.1, 4.1], "spread": [0.0, 0.0, 0.0, 0.0]}}]}, "notes_on_the_results": {"doubts": ["The face has rearranged under the bound molecule, in that 2 of its Mo–O bonds parted. The binding includes that, and no barrier to it was searched for.", "The bound molecule has a bond far longer than in the gas (Mo–Cl, by 26%), so it's only loosely called whole."]}, "run_times": ["placing of the adsorbate's starts, by geometry alone: 3 s on 4 vCPUs (AMD EPYC).", "relaxations with a learned potential, and not DFT, 2 runs (78 atoms): 1 to 35 s each on one shared H100.", "anneals by molecular dynamics, and relaxations with a learned potential, and not DFT, 2 runs (78 atoms): 53 to 55 s each on one shared H100.", "search for poses with the learned potential PET-MAD-S 1.6.0 and D3 (78 atoms): 637 s on 16 vCPUs (AMD EPYC).", "r²SCAN+rVV10 relaxation, with the learned potential PET-MAD choosing the steps, 3 runs (72 atoms): 155 to 1,012 s each on 16 vCPUs (AMD EPYC, Intel Xeon).", "r²SCAN+rVV10 single point, with a search for lower electronic states, 3 runs (72 atoms): 620 to 914 s each on 16 vCPUs (AMD EPYC).", "r²SCAN+rVV10 relaxation of a molecule in the DFT code, with the learned potential PET-MAD choosing the steps (6 atoms): 104 s on 8 vCPUs (AMD EPYC).", "r²SCAN+rVV10 single point of a molecule in the DFT code, with a search for lower electronic states (6 atoms): 59 s on 8 vCPUs (AMD EPYC).", "r²SCAN+rVV10 relaxation, with the learned potential PET-MAD choosing the steps, 10 runs (78 atoms): 516 to 7,845 s each on 32 vCPUs (AMD EPYC, Intel Xeon).", "r²SCAN+rVV10 single point, with a search for lower electronic states, 4 runs (78 atoms): 562 to 1,038 s each on 32 vCPUs (Intel Xeon).", "search for the step's paths with the learned potential PET-MAD and D3(BJ) (78 atoms): 2,197 s on 16 vCPUs (AMD EPYC).", "r²SCAN+rVV10 search for saddles and their ends in the DFT code, with the learned potential PET-MAD choosing the steps (78 atoms): 54,175 s on 32 vCPUs (Intel Xeon).", "rev-vdW-DF2 single point of a molecule in the DFT code, with a search for lower electronic states (6 atoms): 35 s on 8 vCPUs (AMD EPYC).", "optB88-vdW single point of a molecule in the DFT code, with a search for lower electronic states (6 atoms): 36 s on 8 vCPUs (AMD EPYC).", "RPBE single point of a molecule in the DFT code, with a search for lower electronic states (6 atoms): 35 s on 8 vCPUs (AMD EPYC).", "rev-vdW-DF2 single point, with a search for lower electronic states (72 atoms): 318 s on 16 vCPUs (AMD EPYC).", "optB88-vdW single point, with a search for lower electronic states (72 atoms): 912 s on 16 vCPUs (Intel Xeon).", "RPBE single point, with a search for lower electronic states (72 atoms): 279 s on 16 vCPUs (AMD EPYC).", "rev-vdW-DF2 single points on 2 structures in the DFT code, with a search for lower electronic states (78 atoms): 1,261 s on 32 vCPUs (AMD EPYC).", "optB88-vdW single points on 2 structures in the DFT code, with a search for lower electronic states (78 atoms): 931 s on 32 vCPUs (AMD EPYC).", "RPBE single points on 2 structures in the DFT code, with a search for lower electronic states (78 atoms): 602 s on 32 vCPUs (AMD EPYC).", "r²SCAN+rVV10 force constants by finite differences in the DFT code, 2 runs (78 atoms): 2,601 to 6,172 s each on 32 vCPUs (AMD EPYC, Intel Xeon).", "r²SCAN+rVV10 force constants by finite differences in the DFT code, 2 runs (72 atoms): 443 to 916 s each on 16 vCPUs (AMD EPYC).", "r²SCAN+rVV10 force constants by finite differences in the DFT code (6 atoms): 446 s on 8 vCPUs (AMD EPYC).", "rev-vdW-DF2 single point, with a search for lower electronic states (78 atoms): 251 s on 32 vCPUs (AMD EPYC).", "optB88-vdW single point, with a search for lower electronic states (78 atoms): 545 s on 32 vCPUs (Intel Xeon).", "RPBE single point, with a search for lower electronic states (78 atoms): 302 s on 32 vCPUs (Intel Xeon)."]}